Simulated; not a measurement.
{"formula": "Zr3Pt3As4", "space_group": "I-43d", "property": "elastic stiffness", "method": {"name": "r²SCAN, from the stresses under strains of about 1% with the atoms relaxed, at 0 K", "program": "dft", "known_error": "In our tests of r²SCAN on semiconductors and insulators without moments, the bulk modulus was typically 6% from the measured one (167 crystals), and the shear modulus 4%, mostly too high (57)."}, "notes": ["The constants are the independent ones, in Voigt's notation.", "The first three moduli are a polycrystal's, as Hill's means of Reuss's and Voigt's bounds, and they give the sound speeds and the Debye temperature. The hydrostatic bulk modulus is a single crystal's, in the limit of zero pressure. The minimum conductivity is Cahill's estimate of what vibrations alone would carry in the same solid fully disordered, at high temperature, and isn't the crystal's.", "An elastically stable crystal can still have unstable vibrations.", "The values leave out spin–orbit coupling.", "The remaining notes are on the crystal's structure and ground state.", "The gap in r²SCAN is typically 20 to 30% too narrow, by our tests."], "structure": {"cell": {"a": 9.054}, "sites": [["Zr", "12a", 0.375, 0, 0.25], ["Pt", "12b", 0.875, 0, 0.25], ["As", "16c", 0.0898, 0.0898, 0.0898]], "relaxed_in": "r²SCAN", "starting_structure": "a calculated one from the Open Quantum Materials Database"}, "values": {"bulk_modulus_GPa": 153, "shear_modulus_GPa": 44.6, "young_modulus_GPa": 122, "poisson_ratio": 0.37, "elastically_stable": true, "elastic_constants_GPa": {"C11": 231, "C12": 114, "C44": 37.2}, "density_g_per_cm3": 10.4, "hydrostatic_bulk_modulus_GPa": 153, "bulk_modulus_bounds_GPa": [153, 153], "shear_modulus_bounds_GPa": [43.5, 45.8], "universal_anisotropy_index": 0.26, "bulk_over_shear_modulus": 3.43, "young_moduli_along_x_y_z_GPa": [156, 156, 156], "linear_compressibilities_along_x_y_z_per_TPa": [2.18, 2.18, 2.18], "longitudinal_sound_speed_km_per_s": 4.53, "transverse_sound_speed_km_per_s": 2.07, "mean_sound_speed_km_per_s": 2.34, "debye_temperature_K": 263, "minimum_lattice_thermal_conductivity_W_per_m_K": 0.69}, "ground_state": {"method": "r²SCAN", "program": "dft", "energy_above_hull_meV_per_atom": 85, "magnetic_order": "none"}, "run_times": {"this_property": ["r²SCAN relaxation in a fixed cell for the elastic constants, 3 runs (20 atoms, 4×4×4 k-mesh): from 14 s (2 steps) to 25 s (5 steps) on 16 vCPUs, summing to 56 s."]}}